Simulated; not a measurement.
{"property": "migration barrier, by several methods", "host": "GaN", "host_structure": "wurtzite", "defect": "interstitial Al", "charge": 1, "unpaired_electrons": 0, "definition": "The highest point of the lowest path that was found on which the guest can travel without end in at least one direction, counted from the defect's lowest form (a form is a relaxed local minimum), at a fixed charge and spin. As for diffusion in equilibrium, the path needn't pass through that form, though a guest that starts there has to get out of it first. The guest may take a host atom's site while that atom stays beside it (within 3.3 Å for the lowest form, unless the path has a lower one, and about 4.7 Å on the way, or 0.3 Å more in the larger cell). It leaves out the energy to form the defect, and any trapping at others. That path is r²SCAN's, for travel within the (0 0 1) plane. A rough first look in r²SCAN tried the charges +3 and +1. This one was taken as the lowest of those over part of the gap. It needn't be the stable one at a given Fermi level.", "in_every_method": "The structures are r²SCAN's, in fixed supercells on the host's r²SCAN lattice, and the other methods' values are at those. A method shares the doubts of those that it builds on. There is no zero-point, thermal or spin–orbit term, and the two functionals have no added dispersion term. The values are for supercells with no spin polarisation, and a state with opposite moments on two parts of the defect can be lower. A charged cell has a uniform background, and no correction, which would nearly cancel in a barrier.", "check_against_measurements": "Only the two functionals were set against measurements of anything like this defect. The search can miss a lower form or path, which no later method would mend, and a measured barrier can include trapping or be along a harder direction.", "methods": [{"method": "r²SCAN", "program": "dft", "how": "Plane-wave PAW DFT, on the host's r²SCAN lattice, with the supercell fixed and all atoms free. Forms were relaxed from many starts and joined by climbing-image elastic bands, in r²SCAN at 420 eV, in 96 sites with one mean-value k-point. The search then went on from its low forms and hops in 300 sites with one mean-value k-point. In all it took 196 relaxations and 178 bands in r²SCAN. r²SCAN's barrier is from single points on the deciding structures, at 520 eV with 2×2×2 k-points. Those runs were made earlier, and aren't among the times below.", "known_error": "It missed 10 loosely measured barriers of interstitials, most in nitrides, by 0.43 eV on average (at worst 1.15 too low).", "barrier_eV": 1.52}, {"method": "HSE06", "program": "dft", "how": "r²SCAN's value, plus the change from r²SCAN to HSE06 in self-consistent single points, in 96 sites at 520 eV with one mean-value k-point.", "known_error": "With its own structures it did about as well as r²SCAN on those.", "barrier_eV": 1.44}, {"method": "RPA+ on r²SCAN's orbitals", "program": "dft", "how": "r²SCAN's value, plus the change from r²SCAN to exact exchange with random-phase correlation and a local short-range correction, evaluated once on r²SCAN's orbitals. That is for the whole cell of 96 sites at 500 eV, without the cores' correlation, at the one k-point (½, ½, 0).", "known_error": "It wasn't checked on this sort of defect, and was no nearer than r²SCAN to other guests' measured barriers. Another k-point moved its change by up to 0.24 eV in a test with a small gap, and by 0.03 or less in four others.", "barrier_eV": 1.44, "each_run_with_its_scf": ["29.0 minutes on 32 vCPUs, with 27 GiB", "28.9 minutes on 32 vCPUs, with 27 GiB"]}, {"method": "RPA+ on HSE06's orbitals", "program": "dft", "how": "HSE06's value, plus the change from HSE06 to exact exchange with random-phase correlation and a local short-range correction, evaluated once on HSE06's orbitals. That is for the whole cell of 96 sites at 500 eV, without the cores' correlation, at the one k-point (½, ½, 0).", "known_error": "It wasn't checked on this sort of defect, and was no nearer than r²SCAN to other guests' measured barriers. Other k-points moved its change by up to 0.05 eV in five hops in Si and Ge.", "barrier_eV": 1.47, "each_run_with_its_scf": ["34.5 minutes on 32 vCPUs, with 34 GiB", "36.2 minutes on 32 vCPUs, with 34 GiB"]}, {"method": "CCSD(T) embedded in RPA+", "program": "dft", "how": "The value in RPA+ on HSE06's orbitals, plus the change when coupled cluster with singles, doubles and perturbative triples replaces it for 90 electrons on and around 1 Al, 6 N and 4 Ga, in the same cell and at the same k-point. It keeps about 8 to 11 virtual natural orbitals for each occupied one, with an MP2 correction for more. The rest of the crystal stays in RPA+.", "known_error": "It wasn't checked on this sort of defect, and was no nearer than r²SCAN to other guests' measured barriers. A larger region or more virtual orbitals moved it by up to 0.03 eV in five simple closed-shell hops.", "barrier_eV": 1.49, "each_run_with_its_scf_and_rpa": ["140.0 minutes on 60 vCPUs, with 60 GiB", "168.2 minutes on 60 vCPUs, with 61 GiB"]}], "warnings_in_those_runs": {"correlation_precision": "With these settings, the correlated method runs partly below double precision."}, "structures": {"about": "r²SCAN's places in the smaller cell, in Å, of the atoms near the change, at the minimum and then at the saddle, where like atoms are paired by nearness. The saddle needn't lie beside the minimum, so the arrows needn't show a single hop, and an atom's periodic image may be nearer to the guest than the place that is shown. A star marks CCSD(T)'s region.", "unit_cell_ang": [[3.183, 0.0, 0.0], [-1.591, 2.757, 0.0], [0.0, 0.0, 5.183]], "supercell_ang": [[0.0, 0.0, -10.367], [9.549, -5.513, 0.0], [-9.549, -5.513, 0.0]], "atoms": ["Al* 0.00 0.00 0.00 → -1.13 0.39 0.91", "N* 1.72 -0.79 -0.21 → 1.84 -0.84 -1.02", "Ga* 1.78 0.54 -1.57 → 0.41 0.36 -0.70", "N* 0.07 0.09 1.82 → 0.03 -0.04 2.25", "N* -1.39 -0.85 -0.90 → -1.51 -0.87 -0.91", "N* -3.04 0.06 1.65 → -2.87 0.05 1.63", "Ga* 1.77 -2.71 -0.21 → 1.75 -2.65 -0.28", "N* 0.22 1.76 -0.89 → 0.28 2.21 -1.22", "Ga* 3.57 -0.01 -0.01 → 3.38 0.07 -0.29", "Ga* 1.78 -0.78 -3.40 → 1.81 -0.86 -2.96", "N* 3.33 1.82 -0.91 → 3.37 1.91 -0.93", "Ga -1.51 -0.90 2.34 → -1.48 -1.16 2.70", "Ga 1.75 -0.87 2.23 → 1.75 -0.88 2.37", "N -1.42 2.83 1.65 → -1.38 2.73 1.65", "Ga -3.03 0.04 -0.29 → -3.17 0.05 -0.48", "Ga 3.41 1.89 -3.01 → 3.38 1.91 -2.89", "Ga 0.14 1.89 -3.01 → 0.21 2.01 -3.09", "Ga 0.16 1.95 2.33 → 0.25 1.93 2.45", "Ga 1.77 2.89 -0.23 → 1.81 2.90 -0.32", "Ga -1.42 2.80 -0.29 → -1.35 2.83 -0.37", "N 1.77 -2.76 1.74 → 1.76 -2.69 1.67", "N 0.04 0.08 -3.73 → 0.18 0.09 -3.49", "N 3.52 0.09 -3.75 → 3.39 0.09 -3.53", "N 3.45 0.08 1.86 → 3.33 0.04 1.66", "Ga -3.00 1.88 2.30 → -3.04 1.92 2.34", "N 1.77 2.83 -3.53 → 1.86 2.88 -3.58", "N -2.99 1.88 -0.93 → -3.01 1.92 -0.93", "Ga -1.42 -2.71 -0.29 → -1.43 -2.69 -0.27", "Ga -1.42 -0.85 -2.89 → -1.43 -0.86 -2.88", "N 1.78 -2.68 -3.57 → 1.77 -2.71 -3.51", "N 3.35 -3.59 -0.93 → 3.36 -3.57 -0.92", "N 4.98 -0.88 -0.93 → 4.96 -0.84 -0.93", "N 0.19 -3.60 -0.93 → 0.17 -3.58 -0.89", "N -1.42 -2.71 1.66 → -1.43 -2.77 1.70"]}, "run_times": ["r²SCAN single point, in the DFT code, 2 runs (97 atoms): 14 s each on 16 vCPUs (AMD EPYC).", "HSE06 single point, in the DFT code, 2 runs (97 atoms): 51 to 55 s each on 16 vCPUs (AMD EPYC).", "RPA+ single point on r²SCAN's orbitals, in the DFT code, 2 runs (97 atoms): 1,733 to 1,739 s each on 32 vCPUs (AMD EPYC).", "RPA+ single point on HSE06's orbitals, in the DFT code, 2 runs (97 atoms): 2,074 to 2,173 s each on 32 vCPUs (AMD EPYC).", "CCSD(T) within RPA+ single point on HSE06's orbitals, in the DFT code, 2 runs (97 atoms): 8,402 to 10,096 s each on 60 vCPUs (Intel Xeon)."]}